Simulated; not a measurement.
{"formula": "C12H12CoN2O6V2", "space_group": "P-1", "property": "refractive index and optical absorption", "method": {"name": "r²SCAN+rVV10 by independent particles, moved to HSE06's gap, without excitons, local fields, phonons or spin–orbit coupling", "program": "dft", "known_error": "We have no test on magnets, and in our tests on 54 other crystals with direct gaps over 1.2 eV, it missed the refractive index measured below the gap by 3% on average."}, "notes": ["The onsets share the error of HSE06's gap. In our tests on 44 magnetic insulators of 3d metals, HSE06 missed the measured gap, mostly an edge of absorption, by 0.7 eV on average, and was usually too wide.", "Coordinates of k are in the reciprocal axes of the conventional cell.", "The remaining notes are on the crystal's structure and ground state.", "Without a U, the gap in r²SCAN+rVV10 of a compound with moments on an open d shell can be several times too narrow.", "r²SCAN+rVV10 can choose the wrong magnetic order, or give one to a crystal that really has none."], "caution": "Some of these results are doubtful; see the notes after them.", "values": {"refractive_index_at_long_wavelengths": 1.86, "electronic_permittivity": 3.46, "refractive_index_at_589_nm": 1.92, "refractive_index_at_589_nm_by_polarisation": {"at 48° from c": 1.85, "at 36° from a": 1.92, "at 39° from b": 1.98}, "birefringence_at_long_wavelengths": 0.121, "birefringence_at_589_nm": 0.126, "abbe_number": 17, "onset_of_direct_absorption_at_1_per_μm_eV": 3.16, "onset_above_band_gap_eV": 0.0, "onset_of_direct_absorption_at_10_per_μm_eV": 3.36, "direct_absorption_at_589_nm_per_μm": 0, "efficiency_of_an_ideal_solar_cell_0.5_μm_thick_by_direct_absorption_percent": 3.0}, "structure": {"cell": {"a": 8.235, "b": 8.358, "c": 10.983, "alpha": 93.42, "beta": 93.44, "gamma": 106}, "sites": [["N", "2i", 0.183, 0.4611, 0.2335], ["N", "2i", 0.1901, 0.2251, 0.8839], ["H", "2i", 0.0221, 0.2782, 0.6478], ["H", "2i", -0.004, 0.5584, 0.1618], ["H", "2i", 0.0383, 0.1194, 0.2848], ["H", "2i", 0.0377, 0.9476, 0.0961], ["H", "2i", 0.0384, 0.7055, 0.5981], ["H", "2i", 0.129, 0.9573, 0.4788], ["H", "2i", 0.2524, 0.7229, 0.6418], ["H", "2i", 0.3413, 0.9749, 0.5213], ["H", "2i", 0.3636, 0.3717, 0.323], ["H", "2i", 0.3657, 0.5356, 0.521], ["H", "2i", 0.4195, 0.3831, 0.8481], ["H", "2i", 0.4422, 0.2209, 0.655], ["Co", "2i", 0.1884, 0.3455, 0.0611], ["V", "2i", 0.2629, 0.7423, 0.9865], ["V", "2i", 0.4237, 0.0792, 0.1818], ["C", "2i", 0.0661, 0.0867, 0.8459], ["C", "2i", 0.0672, 0.9908, 0.7392], ["C", "2i", 0.0677, 0.6485, 0.35], ["C", "2i", 0.0766, 0.5567, 0.2432], ["C", "2i", 0.1673, 0.7461, 0.5693], ["C", "2i", 0.1736, 0.6456, 0.4533], ["C", "2i", 0.2035, 0.0361, 0.6668], ["C", "2i", 0.2141, 0.9339, 0.5522], ["C", "2i", 0.2832, 0.4543, 0.3329], ["C", "2i", 0.2823, 0.5445, 0.443], ["C", "2i", 0.3205, 0.2714, 0.8141], ["C", "2i", 0.3316, 0.181, 0.7063], ["O", "2i", 0.0563, 0.72, 0.9645], ["O", "2i", 0.2962, 0.5552, -0.0054], ["O", "2i", 0.3031, 0.1898, 0.1204], ["O", "2i", 0.3415, 0.8629, 0.1263], ["O", "2i", 0.3648, 0.8436, 0.8638], ["O", "2i", 0.4281, 0.1022, 0.3288]], "relaxed_in": "r²SCAN+rVV10", "starting_structure": "a measured one from the Crystallography Open Database"}, "ground_state": {"method": "r²SCAN+rVV10", "program": "dft", "energy_above_hull_meV_per_atom": 154, "magnetic_order": "antiferromagnetic"}, "notes_on_the_results": {"notes": ["Every transition is moved up by 1.73 eV, which makes the least direct gap 3.16 eV, as in HSE06. That is also its band gap.", "The transition across r²SCAN+rVV10's least direct gap, at the zone-boundary point k = (0, 0.5, −0.5), is weak: its Kane energy 2|p|²/m is 0.02 eV, as a mean over polarisations. No transition at that point up to 3.0 eV higher has a mean Kane energy of 1 eV.", "Some polarisation reaches 1 per μm at 3.16 eV, and at 3.52 eV all of them do, a spread of 0.35 eV. The first polarisation lies at 12° from b and the last at 18° from c, 88° apart.", "Up to 10 eV, the mean ε₂, smoothed by 0.1 eV, has peaks of 0.87 at 3.4 eV, 0.66 at 4.1 eV and 6.0 at 6.8 eV.", "Sunlight (AM1.5G) offers 1.2 mA/cm² above the band gap of 3.16 eV, of which a film 500 nm thick on a mirror, with no reflection at its front, absorbs 1.1. With only the radiative loss of a perfect absorber with that gap, a film's efficiency would be 3.0%. That is as uncertain as the absorption near the edge.", "The shift exceeds the gap that it corrects, so the strength of the absorption near the edge is uncertain. Where that absorption is strong, the index is uncertain too, even at long wavelengths. In a magnet one shift for all transitions is crude, and those within an ion's own shell, which colour many such crystals, are missing.", "The remaining notes are on the crystal's structure and ground state.", "Its volume ends 5% smaller than in the measured structure from which it began."]}, "run_times": {"this_property": ["HSE06 single point with band energies (70 atoms, 12 k-points, bands at 6 k-points, spin-polarised): 2.5 min on 32 vCPUs (AMD EPYC).", "r²SCAN+rVV10 single point with independent-particle optics (70 atoms, 60 k-points, 351 bands, k·p interpolation between the k-points, spin-polarised): 7.1 min on 16 vCPUs (AMD EPYC).", "r²SCAN+rVV10 single point with independent-particle optics (70 atoms, 60 k-points, 1 k-point for the optics, 114 empty bands, spin-polarised): 11 min on 16 vCPUs (AMD EPYC).", "Together these used 6.2 vCPU-hours."]}}